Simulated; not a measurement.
{"material": "Au(001) on B-ended ScB₂(0001) (aluminium diboride structure)", "family": "metal films on borides", "design": {"metal": "Au(001)", "substrate": "ScB2(0001):B"}, "interface": "Au(001) on B-ended ScB₂(0001) (aluminium diboride structure)", "metal_structure": "fcc", "model": "A clean film on a clean face, at 0 K. It is strained to a common cell with at least six of its atoms to a layer, and never to a smaller one or a multiple of that, even where the two lattices match, so it usually meets the face at many different sites. The work of adhesion is the work to part them, or twice the metal's surface energy if that is less. The contact angle follows from it by the Young–Dupré equation.", "method": "r²SCAN+rVV10 with PAW at 450 eV, in the DFT code. The learned potential PET-MAD searched for the face's reconstruction and the film's placing, and DFT relaxed the lowest that it found, with the ceramic's lower half held and the film's outer layers rigid. There is no dipole correction. Each material's crystal and surface energy, and an insulator's band edges, were calculated once beforehand, and aren't among this design's timed runs.", "check_against_measurements": {"summary": "The work of adhesion was compared with published wetting, mostly read at second hand (Samsonov 1973, Passerone 2006 and 2007, and others). Nearly all is of liquid drops, whose works were divided by 0.78, the median ratio of the liquids' measured tensions to the calculated surface energies. On 18 pairs, changes were 1.21 J/m² off, against 1.36 for predicting none. All 18 were calculated to wet fully, though 13 were measured at over 90°, perhaps on oxidised faces. Each value is then twice the metal's surface energy, whatever the substrate. With one disputed pair, Cu on TiB₂, the method is no better than predicting no change. The height is unchecked. Those pairs are all on TiB₂, ZrB₂ and HfB₂, so the other borides are unchecked, as are films of Sb, Bi and compounds.", "properties": {"work of adhesion": {"bar": "missed, with an error in a change of 1.21 J/m² where at most 0.45 was allowed, and 55% of signs right where 80% were needed", "least_change_taken_as_resolved": "1.3 J/m²"}}}, "known_limit": "The work to part is the strained film's, while the metal's surface energy is the unstrained one. The contact angle, the cap on the work of adhesion and any interface energy therefore mix the two, and may be biased where the strain changes the film's area by over 5%, as it does in this cell. The size of that bias wasn't calculated.", "warnings": ["This face's ending names its highest atoms, or an ionic crystal's highest cation, which needn't make up its whole outer plane."], "work_of_adhesion_J_per_m2": 2.79, "work_to_part_J_per_m2": 3.03, "work_to_part_before_sides_relax_J_per_m2": 3.11, "work_to_part_by_PET_MAD_J_per_m2": 2.43, "given_back_as_sides_relax_J_per_m2": {"film": 0.01, "ceramic": 0.07}, "contact_angle_degrees": 0, "metal_surface_energy_J_per_m2": 1.39, "ceramic_surface_energy_mean_of_both_faces_J_per_m2": 3.67, "first_layer_above_highest_ceramic_atom_angstrom": 2.07, "first_layer_to_nearest_ceramic_atom": {"Au–B": {"least_angstrom": 2.22, "mean_angstrom": 2.24, "film_atoms": 10, "film_atoms_near_the_least": 10, "near_means_within_angstrom": 0.35}, "Au–Sc": {"least_angstrom": 4.03, "mean_angstrom": 4.04, "film_atoms": 10, "film_atoms_near_the_least": 10, "near_means_within_angstrom": 0.35}}, "in_the_top_angstrom_of_a_cell_of_the_bare_face": "2 B", "area_angstrom2": 76.8, "film_principal_strains": [-0.0255, -0.0623], "angle_as_laid_between_film_shortest_in_plane_bond_and_face_shortest_repeat_degrees": 0.0, "k_mesh": [5, 2, 1], "crystals": ["ScB₂ is indexed in P6/mmm, with a = 3.139 Å, c = 3.518 Å, as DFT relaxed it. It started from the Crystallography Open Database's entry 1510831, which PET-MAD relaxed first."], "structure_relaxed_by_PET_MAD": {"cell_angstrom": [[4.709, 2.719, 0.0], [-9.418, 10.875, 0.0], [0.0, 0.0, 28.406]], "elements": ["B", "B", "B", "B", "B", "B", "B", "B", "B", "B", "B", "B", "B", "B", "B", "B", "B", "B", "Sc", "Sc", "Sc", "Sc", "Sc", "Sc", "Sc", "Sc", "Sc", "B", "B", "B", "B", "B", "B", "B", "B", "B", "B", "B", "B", "B", "B", "B", "B", "B", "B", "Sc", "Sc", "Sc", "Sc", "Sc", "Sc", "Sc", "Sc", "Sc", "B", "B", "B", "B", "B", "B", "B", "B", "B", "B", "B", "B", "B", "B", "B", "B", "B", "B", "Sc", "Sc", "Sc", "Sc", "Sc", "Sc", "Sc", "Sc", "Sc", "Au", "Au", "Au", "Au", "Au", "Au", "Au", "Au", "Au", "Au", "Au", "Au", "Au", "Au", "Au", "Au", "Au", "Au", "Au", "Au", "Au", "Au", "Au", "Au", "Au", "Au", "Au", "Au", "Au", "Au", "Au", "Au", "Au", "Au", "Au", "Au", "Au", "Au", "Au", "Au"], "positions_angstrom": [[-6.276, 9.064, 14.232], [-4.696, 6.352, 14.214], [-3.145, 9.059, 14.268], [1.589, 6.354, 14.214], [-1.582, 6.336, 14.309], [3.154, 3.631, 14.216], [-0.012, 3.617, 14.307], [-4.705, 11.782, 14.235], [1.564, 0.902, 14.266], [-4.712, 9.968, 14.233], [-3.152, 7.245, 14.212], [-6.273, 7.256, 14.267], [-1.584, 4.523, 14.207], [0.012, 7.259, 14.31], [-0.011, 1.804, 14.212], [1.584, 4.538, 14.308], [-7.851, 9.968, 14.233], [3.147, 1.816, 14.267], [-6.271, 10.865, 12.553], [-4.703, 8.148, 12.543], [-3.145, 10.888, 12.552], [-3.136, 5.434, 12.544], [-1.573, 8.165, 12.572], [-1.572, 2.724, 12.543], [0.001, 5.439, 12.585], [4.705, 2.729, 12.542], [1.575, 2.713, 12.572], [-6.277, 9.06, 10.764], [-4.709, 6.339, 10.767], [-3.136, 9.061, 10.765], [-3.141, 3.621, 10.77], [-1.565, 6.342, 10.77], [3.138, 3.623, 10.767], [0.004, 3.625, 10.77], [-4.708, 11.78, 10.764], [1.573, 0.905, 10.765], [-4.707, 9.967, 10.765], [-3.136, 7.248, 10.768], [-6.279, 7.247, 10.766], [-1.566, 4.531, 10.77], [-0.002, 7.246, 10.771], [0.002, 1.813, 10.768], [1.567, 4.528, 10.771], [-7.847, 9.968, 10.765], [3.138, 1.81, 10.766], [-6.279, 10.875, 9.002], [-4.709, 8.156, 9.002], [-3.139, 10.875, 9.002], [-3.139, 5.438, 9.002], [-1.57, 8.156, 9.002], [-1.57, 2.719, 9.002], [-0.0, 5.438, 9.002], [0.0, 0.0, 9.002], [1.57, 2.719, 9.002], [-6.278, 9.063, 7.219], [-4.709, 6.344, 7.219], [-3.139, 9.063, 7.219], [-3.139, 3.625, 7.219], [-1.569, 6.344, 7.219], [3.14, 3.625, 7.219], [0.0, 3.625, 7.219], [-4.709, 11.782, 7.219], [1.57, 0.907, 7.219], [-4.71, 9.969, 7.218], [-3.14, 7.25, 7.218], [-1.57, 9.969, 7.218], [-1.57, 4.531, 7.218], [-0.001, 7.25, 7.218], [-0.001, 1.812, 7.218], [1.569, 4.531, 7.218], [-7.849, 9.969, 7.218], [3.139, 1.812, 7.218], [-6.279, 10.875, 5.5], [-4.709, 8.156, 5.5], [-3.139, 10.875, 5.5], [-3.139, 5.437, 5.5], [-1.57, 8.156, 5.5], [-1.57, 2.718, 5.5], [-0.0, 5.437, 5.5], [-4.709, 13.594, 5.5], [1.57, 2.718, 5.5], [4.928, 5.056, 16.356], [3.521, 7.473, 16.365], [2.133, 9.901, 16.356], [0.724, 12.363, 16.343], [-0.709, 14.842, 16.344], [7.282, 6.419, 16.357], [5.875, 8.838, 16.368], [-0.222, 8.545, 16.358], [-1.631, 11.003, 16.343], [-3.062, 13.481, 16.343], [4.463, 3.14, 18.616], [3.052, 5.578, 18.641], [1.645, 8.018, 18.641], [0.239, 10.458, 18.617], [-1.172, 12.901, 18.593], [6.831, 4.476, 18.587], [5.412, 6.929, 18.591], [3.994, 9.385, 18.592], [2.581, 11.841, 18.587], [1.165, 14.291, 18.594], [4.949, 5.041, 20.856], [3.536, 7.488, 20.856], [2.124, 9.935, 20.856], [0.711, 12.382, 20.856], [-0.702, 14.829, 20.856], [7.304, 6.401, 20.856], [5.891, 8.848, 20.856], [-0.231, 8.576, 20.856], [-1.644, 11.023, 20.856], [-3.056, 13.47, 20.856], [4.478, 3.138, 22.906], [3.066, 5.585, 22.906], [1.653, 8.032, 22.906], [0.24, 10.479, 22.906], [-1.173, 12.926, 22.906], [6.833, 4.497, 22.906], [5.42, 6.944, 22.906], [4.007, 9.391, 22.906], [2.594, 11.838, 22.906], [1.182, 14.285, 22.906]]}, "structure_relaxed_by_DFT": {"cell_angstrom": [[4.709, 2.719, 0.0], [-9.418, 10.875, 0.0], [0.0, 0.0, 28.406]], "elements": ["B", "B", "B", "B", "B", "B", "B", "B", "B", "B", "B", "B", "B", "B", "B", "B", "B", "B", "Sc", "Sc", "Sc", "Sc", "Sc", "Sc", "Sc", "Sc", "Sc", "B", "B", "B", "B", "B", "B", "B", "B", "B", "B", "B", "B", "B", "B", "B", "B", "B", "B", "Sc", "Sc", "Sc", "Sc", "Sc", "Sc", "Sc", "Sc", "Sc", "B", "B", "B", "B", "B", "B", "B", "B", "B", "B", "B", "B", "B", "B", "B", "B", "B", "B", "Sc", "Sc", "Sc", "Sc", "Sc", "Sc", "Sc", "Sc", "Sc", "Au", "Au", "Au", "Au", "Au", "Au", "Au", "Au", "Au", "Au", "Au", "Au", "Au", "Au", "Au", "Au", "Au", "Au", "Au", "Au", "Au", "Au", "Au", "Au", "Au", "Au", "Au", "Au", "Au", "Au", "Au", "Au", "Au", "Au", "Au", "Au", "Au", "Au", "Au", "Au"], "positions_angstrom": [[-6.28, 9.059, 14.166], [-4.71, 6.35, 14.167], [-3.153, 9.068, 14.192], [1.574, 6.344, 14.177], [-1.586, 6.343, 14.234], [3.144, 3.619, 14.167], [-0.008, 3.609, 14.232], [-4.712, 11.78, 14.167], [1.569, 0.89, 14.19], [-4.709, 9.965, 14.166], [-3.147, 7.251, 14.168], [-6.28, 7.261, 14.192], [-1.576, 4.526, 14.18], [0.006, 7.261, 14.234], [-0.002, 1.802, 14.167], [1.584, 4.528, 14.232], [-7.85, 9.968, 14.167], [3.15, 1.803, 14.19], [-6.274, 10.862, 12.514], [-4.705, 8.145, 12.511], [-3.147, 10.884, 12.514], [-3.138, 5.432, 12.521], [-1.575, 8.161, 12.535], [-1.573, 2.722, 12.52], [-0.001, 5.435, 12.552], [4.702, 2.726, 12.511], [1.573, 2.709, 12.534], [-6.28, 9.06, 10.75], [-4.711, 6.34, 10.755], [-3.14, 9.063, 10.754], [-3.143, 3.623, 10.759], [-1.569, 6.344, 10.762], [3.135, 3.626, 10.755], [0.0, 3.626, 10.762], [-4.712, 11.782, 10.75], [1.57, 0.906, 10.753], [-4.708, 9.967, 10.749], [-3.136, 7.248, 10.755], [-6.28, 7.249, 10.753], [-1.567, 4.532, 10.759], [-0.002, 7.248, 10.762], [0.0, 1.815, 10.754], [1.568, 4.53, 10.762], [-7.849, 9.97, 10.749], [3.139, 1.811, 10.753], [-6.279, 10.875, 9.002], [-4.709, 8.156, 9.002], [-3.139, 10.875, 9.002], [-3.139, 5.438, 9.002], [-1.57, 8.156, 9.002], [-1.57, 2.719, 9.002], [0.0, 5.438, 9.002], [0.0, 0.0, 9.002], [1.57, 2.719, 9.002], [-6.278, 9.063, 7.219], [-4.709, 6.344, 7.219], [-3.139, 9.063, 7.219], [-3.139, 3.625, 7.219], [-1.569, 6.344, 7.219], [3.14, 3.625, 7.219], [0.0, 3.625, 7.219], [-4.709, 11.782, 7.219], [1.57, 0.907, 7.219], [-4.71, 9.969, 7.218], [-3.14, 7.25, 7.218], [-1.57, 9.969, 7.218], [-1.57, 4.531, 7.218], [-0.001, 7.25, 7.218], [-0.001, 1.812, 7.218], [1.569, 4.531, 7.218], [-7.849, 9.969, 7.218], [3.139, 1.812, 7.218], [-6.279, 10.875, 5.5], [-4.709, 8.156, 5.5], [-3.139, 10.875, 5.5], [-3.139, 5.437, 5.5], [-1.57, 8.156, 5.5], [-1.57, 2.718, 5.5], [0.0, 5.437, 5.5], [-4.709, 13.594, 5.5], [1.57, 2.718, 5.5], [4.929, 5.065, 16.312], [3.527, 7.482, 16.349], [2.136, 9.904, 16.315], [0.717, 12.36, 16.282], [-0.719, 14.843, 16.282], [7.278, 6.423, 16.314], [5.878, 8.84, 16.344], [-0.223, 8.541, 16.314], [-1.638, 10.998, 16.282], [-3.071, 13.482, 16.281], [4.467, 3.14, 18.537], [3.058, 5.58, 18.578], [1.647, 8.026, 18.579], [0.24, 10.467, 18.538], [-1.17, 12.905, 18.514], [6.835, 4.474, 18.52], [5.418, 6.93, 18.539], [3.998, 9.393, 18.54], [2.582, 11.85, 18.521], [1.168, 14.295, 18.514], [4.946, 5.038, 20.751], [3.534, 7.485, 20.751], [2.121, 9.932, 20.751], [0.708, 12.378, 20.751], [-0.704, 14.825, 20.751], [7.301, 6.397, 20.751], [5.888, 8.844, 20.751], [-0.234, 8.572, 20.751], [-1.646, 11.019, 20.751], [-3.059, 13.466, 20.751], [4.476, 3.134, 22.801], [3.063, 5.581, 22.801], [1.65, 8.028, 22.801], [0.237, 10.475, 22.801], [-1.175, 12.922, 22.801], [6.83, 4.494, 22.801], [5.417, 6.941, 22.801], [4.005, 9.388, 22.801], [2.592, 11.835, 22.801], [1.179, 14.282, 22.801]]}, "work_of_adhesion_is_capped": "The calculated work to part is larger than the metal's own work of cohesion, so the work of adhesion is the latter. The work to part is the interface's, and a margin of under about 0.1 J/m² doesn't settle which would break first.", "run_times": ["search of a film's placings with PET-MAD (121 atoms): 84 s on 16 vCPUs (AMD EPYC).", "r²SCAN+rVV10 relaxation of a slab, 5 runs (40 to 121 atoms): 72 to 561 s each on 16 vCPUs (AMD EPYC, Intel Xeon)."]}